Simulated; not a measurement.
{"formula": "ScCr6GaGe5", "space_group": "Pm", "property": "magnetic ground state among collinear orders", "method": {"name": "r²SCAN", "program": "dft", "known_error": "On metals of V to Ni other than oxides and halides in our tests, it told rightly whether a magnet has a net moment or is an antiferromagnet in 82 of 96, made strong magnets' net moments 14% too large on average, and gave moments to 13 of 22 that have no magnetic order. Its competing phases and elements may have used any of our builds. Put on one zero, their energies agreed within 0.13 meV per atom in nine of ten, but about one magnetic run in fifty ended in another state."}, "notes": ["The moments are spins alone, and a site's is that within a sphere whose radius is about 0.4 of its atom's shortest bond.", "A label such as Cr1 counts that element's sites, in the structure's order.", "r²SCAN puts the magnetic metals Cr, Fe and Co too low in energy beside many of their compounds, so one that has been made can seem unstable, most of all where that element is among its competing phases.", "Plain r²SCAN's moments in the antiferromagnetic metals that we tested were about right where the measured ones are large, but 1 to 2 μB too high where those are about 2 μB or less. Plain r²SCAN also gives moments, small or large, to many metals that have no magnetic order.", "r²SCAN's large moments on Cr made several metals' volumes over 5% too large in our tests."], "caution": "Some of these results are doubtful; see the notes after them.", "values": {"magnetic_order": "antiferromagnetic", "kind_of_order_is_decided_in_this_method": true, "net_moment_μB_per_formula_unit": 0.0, "site_moments_μB": {"Sc": [0.1, -0.1], "Cr1": [2.62, -2.62], "Cr3": [2.6, -2.6], "Cr2": [2.69, -2.69], "Ga": [0.04, -0.04], "Ge2": [0.04, -0.04], "Ge1": [0.04, -0.04], "Ge3": [0.06, -0.06], "Ge4": [0.06, -0.06]}, "list_of_orders": [{"order": "the ground state's order (spins opposed in 2/3 of the Cr–Cr pairs at 2.63 Å, none at 4.11 Å and 1/3 at 4.55 Å)", "energy_meV_per_magnetic_atom": -303}, {"order": "spins opposed in 2/3 of the Cr–Cr pairs at 2.63 Å, none at 4.11 Å and 2/3 at 4.55 Å", "energy_meV_per_magnetic_atom": -288}, {"order": "spins opposed in 2/3 of the Cr–Cr pairs at 2.63 Å, all at 4.11 Å and 2/3 at 4.55 Å", "energy_meV_per_magnetic_atom": -236}, {"order": "spins opposed in 2/3 of the Cr–Cr pairs at 2.63 Å, all at 4.11 Å and 1/3 at 4.55 Å", "energy_meV_per_magnetic_atom": -200}, {"order": "parallel spins", "energy_meV_per_magnetic_atom": 0}]}, "structure": {"cell": {"a": 5.191, "b": 8.312, "c": 5.271, "beta": 119.11}, "sites": [["Sc", "1a", 0, 0, 0], ["Cr", "2c", 0.0174, 0.2464, 0.5151], ["Cr", "2c", 0.474, 0.2485, 0.0021], ["Cr", "2c", 0.5024, 0.2472, 0.4849], ["Ga", "1b", 0.6861, 0.5, 0.3325], ["Ge", "1a", 0.3476, 0, 0.6761], ["Ge", "1a", 0.6749, 0, 0.3272], ["Ge", "1b", 0.3451, 0.5, 0.6696], ["Ge", "2c", 0.9771, 0.3421, 0.0013]], "relaxed_in": "r²SCAN", "starting_structure": "a calculated one, made by putting other elements into a structure from the Materials Project or the Crystallography Open Database and relaxing it with the learned potential PET-OMat"}, "ground_state": {"method": "r²SCAN", "program": "dft", "energy_above_hull_meV_per_atom": 16}, "notes_on_the_results": {"notes": ["By their coarse meshes of k-points, the list's energies can be several meV off.", "The crystal's relaxation began in space group P-6m2 with 13 atoms in the primitive cell, and didn't keep that symmetry.", "Spins are opposed in all of the Cr2–Cr3 pairs at 2.48 Å and in all of the Cr1–Cr2 pairs at 2.51 Å.", "This is the lowest state found from 33 collinear starts. The list's distances and energies, per Cr, are from rougher runs with fewer k-points, on one structure from earlier in the search, far from the final one. With the two compared states relaxed and with the full k-points, this state lies 189 meV per Cr below the state without moments. The list leaves out further states, from −94 up.", "By our own fit to the orders' energies, the Cr–Cr pairs at 2.63 Å favour opposed spins, yet this order has 1/3 of them parallel. So a non-collinear order, which this search leaves out, is likely to be lower."]}}